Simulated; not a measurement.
{"formula": "BaBe2Si2O7", "space_group": "Pmn2_1", "property": "point defect", "of": {"defect": "La on Ba's site"}, "method": {"name": "r²SCAN supercell at one k-point, searched from several starting structures in PBEsol, relaxed in VASP, given its energies by single points in our DFT code, corrected for its size, and set against HSE06's band edges", "program": "VASP 6.6.1 for the supercells' structures, with our DFT code for their energies, our DFT code for the band edges and the permittivity, and pydefect 0.10.1 for the correction", "known_error": "Twenty donors' levels were 0.15 eV from measured ones on average, but the seven deeper than 0.1 eV were 0.4 off and the worst 1.4; formation energies were 0.5 eV off for Schottky and Frenkel pairs, nearly all in halides, and a like calculation of neutral oxygen vacancies was 0.8 eV off. All those tests but the oxygen vacancies' had VASP's energies for the supercells, and not our DFT code's. The cells weren't relaxed again in our DFT code, which would usually change the energies only slightly."}, "notes": ["Charges from +1 to −3 were calculated, in a supercell of 96 atoms whose images lie 9.8 Å apart. There, at one mean-value k-point, away from Γ, VASP relaxed 19 defect structures with PBEsol, and then, with r²SCAN, the best at each charge that the defect held. A relaxation stops, often at its first step in the second functional, once it is predicted to gain under 4 meV more in the first or 8 meV in the second, and that gain is counted. One that runs out of steps may have up to 50 meV left. The size correction (after Kumagai and Oba) uses a static permittivity of 8.7 to 9.5 by axis.", "Where La has a partly filled d or f shell, its levels are less sure, since r²SCAN misplaces such a shell.", "This La has its usual valence at a charge of +1, so at −2 and −3 the last electrons may be trapped on the host's atoms beside it. Only the nearest neighbours are listed, so longer bonds may be left out. HSE06 often makes so wide a gap too narrow, by a few tenths of an eV or, in the widest, by over 2 eV, so levels may lie further from one edge or both than is given, and one just inside the true gap may be missed. The edges' error also passes into the formation energies of charged states, and of those with a shallow or localised carrier.", "The remaining notes are on the crystal's structure and ground state.", "The gap in r²SCAN is typically 20 to 30% too narrow, by our tests."], "caution": "Some of these results are doubtful; see the notes after them.", "structure": {"cell": {"a": 11.648, "b": 4.918, "c": 4.675}, "sites": [["Ba", "2a", 0, 0.2027, 0], ["Be", "4b", 0.2491, 0.8308, 0.007], ["Si", "4b", 0.1285, 0.675, 0.5209], ["O", "2a", 0, 0.7751, 0.4093], ["O", "4b", 0.133, 0.7302, 0.8603], ["O", "4b", 0.1394, 0.3553, 0.4522], ["O", "4b", 0.2231, 0.8663, 0.3579]], "relaxed_in": "r²SCAN", "starting_structure": "a measured one from the Crystallography Open Database"}, "values": {"host_band_gap_eV": 7.64, "stable_charges": [1, 0], "further_charges_may_be_stable": true, "transition_levels": [{"charges": "+1/0", "above_valence_band_eV": null, "below_conduction_band_eV": null}], "formation_energy_with_fermi_level_at_valence_band_top_eV": {"+1": -3.73, "0": null}, "formation_energy_with_fermi_level_in_mid_gap_eV": 0.08, "growth_for_these_energies": {"favours_the_defect": "most", "chemical_potentials_from_elements_at_0_K_eV": {"La": -3.15, "Ba": -3.04}, "in_equilibrium_with": ["elemental Si", "solid Be₂SiO₄ from the Materials Project", "solid BeO from the Materials Project", "solid La₂Si₂O₇ from the Materials Project"]}, "unpaired_electrons": {"+1": 0, "0": 1}}, "ground_state": {"method": "r²SCAN", "program": "our DFT code", "energy_above_hull_meV_per_atom": 0, "magnetic_order": "none"}, "notes_on_the_results": {"notes": ["Aligned by the mean electrostatic potential, HSE06's valence-band top lies 0.85 eV below r²SCAN's, and its conduction-band bottom 0.18 eV above r²SCAN's, whose gap is 6.60 eV with the supercell's settings. Unless it is said below, a deep level stays put while those edges move, so its depth changes by that edge's shift.", "The formation energies and levels are from single points in our DFT code with r²SCAN, at the same k-point, on the structures that VASP relaxed: the perfect cell's and the defect's at charges of +1, 0, −1, −2 and −3. The elements' energies are our DFT code's too, as the chemical potentials are. The structures, the spins, the orbitals that decide which states count and the relaxation that follows a capture are VASP's. So are r²SCAN's own gap and band edges above.", "At a charge of +1, it has 11 O at 2.56 to 3.33 Å, where Ba had 11 O at 2.77 to 3.31 Å. At a charge of 0, with one unpaired electron and 83% of the atoms' spin on one La, it has 11 O at 2.69 to 3.33 Å and 2 Si at 3.28 Å, where Ba had 11 O at 2.77 to 3.31 Å. At a charge of −1, it has 10 O at 2.64 to 3.33 Å and 2 Si at 2.94 Å, where Ba had 11 O at 2.77 to 3.31 Å (of which 1 O is now 3.31 Å away), and lies 0.5 Å off the site. At a charge of −2, with one unpaired electron and 56% of the atoms' spin on one La, it has 5 O at 2.37 to 2.83 Å, where Ba had 11 O at 2.77 to 3.31 Å (of which 6 O are now 3.36 to 3.55 Å away), and lies 0.6 Å off the site, and one O atom has moved 1.1 Å away from the defect's site. At a charge of −3, it has 6 O at 2.49 to 3.50 Å, where Ba had 11 O at 2.77 to 3.31 Å (of which 5 O are now 3.08 to 3.45 Å away), and lies 0.6 Å off the site, and one O atom has moved 1.0 Å away from the defect's site.", "The following capture's numbers are only for information, and aren't settled, since the energy of one of its two charges isn't. At a charge of 0 the defect can capture a hole from the valence-band top, which frees 6.15 eV. The atoms then move, by 4.8 amu^½ Å in mass-weighted distance, and give 1.27 eV to phonons, so the emission peaks at 4.88 eV. Of that relaxation, 0.42 eV is the correction for the cell's size, mostly for the ions' polarisation beyond it. The motion and its forces are only those within the cell. By the forces that set off that motion, the phonons' mean energy is 73 meV, and so the Huang–Rhys factor is 17. That makes the band 0.71 eV wide at half its height in the cold, and 0.76 eV at 300 K. The two states' parabolas cross 4.7 eV up, which is the classical barrier to capture without light. Any error in HSE06's gap passes into these energies.", "At a charge of 0 the electron settles on La, whose empty 4f levels r²SCAN puts too low, so that charge's energy and levels aren't settled. At a charge of −2 the electron settles on La, whose empty 4f levels r²SCAN puts too low, so that charge's energy and levels aren't settled. Whether a charge more negative than 0 is stable isn't known, since that turns on an energy that this method can't give.", "These numbers aren't settled, and are only for information. With the Fermi level at the valence-band top, the formation energy came out at 2.41 eV at a charge of 0, 9.16 eV at −1, 16.19 eV at −2 and 23.74 eV at −3. Counted from the valence-band top, the runs put the level (+1/0) at 6.14 eV, the level (0/−1) at 6.75 eV, the level (−1/−2) at 7.03 eV and the level (−2/−3) at 7.55 eV.", "O₂ is taken as no richer than at 1000 K and 1 bar, and all else is at 0 K. With the Fermi level less than 3.73 eV above the valence-band top its energy is below zero, so it would form until it had pushed the Fermi level back.", "Since r²SCAN puts La's 4f levels too low, the charge of 0 may not be stable at all."]}, "run_times": {"this_property": ["Our DFT code, r²SCAN single point (24 atoms, 32 k-points): 13 s on 4 vCPUs (AMD EPYC).", "Our DFT code, HSE06 single point with band energies (24 atoms, 18 k-points, bands at 2 k-points): 61 s on 16 vCPUs (AMD EPYC).", "Our DFT code, r²SCAN single point with band energies (24 atoms, 72 k-points, bands at 4 k-points): 24 s on 4 vCPUs (AMD EPYC).", "Our DFT code, r²SCAN DFPT Γ-point phonons, permittivity and Born charges with their ground state (24 atoms, 32 k-points, further k-points of its own for the field's response): 42 s on 16 vCPUs (AMD EPYC).", "pydefect, finite-size charge corrections, 22 runs: 2 to 3 s each on 4 vCPUs, summing to 53 s.", "Our DFT code, r²SCAN single point, 6 runs (96 atoms, 1 k-point): from 27 s (charged cell) to 71 s (spin-polarised) on 4 vCPUs (Intel Xeon), summing to 4.5 min.", "Its runs, timed or not, include those on the perfect crystal, and any on an element, but not those behind its hull of competing phases."]}}